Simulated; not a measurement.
{"formula": "Ba2AuZn7", "space_group": "P-4m2", "property": "electric field gradients and quadrupole couplings", "method": {"name": "r²SCAN", "program": "dft", "known_error": "These runs use's own PAW data, which differ from the ground state's."}, "notes": ["The gradients are for atoms at rest. Vzz is the tensor's principal value of largest size. A coupling is the size of eQVzz/h, for the isotope's tabulated quadrupole moment Q (Stone, IAEA, INDC(NDS)-0833, 2021). A site's number counts its element's sites in the structure's order.", "Spin–orbit coupling is left out, which can move the gradients at and beside Au. In our tests it moved some heavy elements' by next to nothing, and Bi's in Bi₂Se₃ by over half."], "caution": "Some of these results are doubtful; see the notes after them.", "structure": {"cell": {"a": 4.534, "c": 10.752}, "sites": [["Ba", "2g", 0, 0.5, 0.2494], ["Au", "1a", 0, 0, 0], ["Zn", "1b", 0.5, 0.5, 0], ["Zn", "1c", 0.5, 0.5, 0.5], ["Zn", "1d", 0, 0, 0.5], ["Zn", "2g", 0, 0.5, 0.6188], ["Zn", "2g", 0, 0.5, 0.8775]], "relaxed_in": "r²SCAN", "starting_structure": "a calculated one from the Alexandria database"}, "values": {"sites": {"Ba": {"Vzz_1e21_V_per_m2": -2.99, "asymmetry": 0.54, "isotope": "137Ba", "quadrupole_coupling_size_MHz": 17.0, "highest_NQR_line_MHz": 8.93}, "Au": {"Vzz_1e21_V_per_m2": 17.4, "asymmetry": 0.0, "Vzz_axis": "along c", "isotope": "197Au", "quadrupole_coupling_size_MHz": 230, "highest_NQR_line_MHz": 115}, "Zn1": {"Vzz_1e21_V_per_m2": -0.42, "asymmetry": 0.0, "isotope": "67Zn", "quadrupole_coupling_size_MHz": 1.24, "highest_NQR_line_MHz": 0.371}, "Zn2": {"Vzz_1e21_V_per_m2": 1.31, "asymmetry": 0.0, "isotope": "67Zn", "quadrupole_coupling_size_MHz": 3.87, "highest_NQR_line_MHz": 1.16}, "Zn3": {"Vzz_1e21_V_per_m2": 0.21, "asymmetry": 0.0, "isotope": "67Zn", "quadrupole_coupling_size_MHz": 0.607, "highest_NQR_line_MHz": 0.182}, "Zn4": {"Vzz_1e21_V_per_m2": -0.51, "asymmetry": 0.67, "isotope": "67Zn", "quadrupole_coupling_size_MHz": 1.5, "highest_NQR_line_MHz": 0.42}, "Zn5": {"Vzz_1e21_V_per_m2": -0.51, "asymmetry": 0.45, "isotope": "67Zn", "quadrupole_coupling_size_MHz": 1.49, "highest_NQR_line_MHz": 0.431}}}, "ground_state": {"method": "r²SCAN", "program": "dft", "energy_above_hull_meV_per_atom": 81, "magnetic_order": "none"}, "notes_on_the_results": {"notes": ["By Löwdin's projections in the DFT code, Au's d orbitals hold 9.77 electrons, and dxy + dx²−y² − (dxz + dyz)/2 − dz² is +0.01, with z along the axis of Vzz. These counts move charge from anions to cations, so they compare only between sites with like neighbours, and to about 0.03 electron. A positive imbalance makes Vzz more positive, but uneven p orbitals, which aren't counted, often outweigh it.", "The gradient at Au is less sure than the known error says. Those of linear gold(I) were 11 to 38% too small, and those of square-planar gold(III) up to 1.9 mm/s off, most of all where the measured one is near zero.", "At Ba, Zn1, Zn2, Zn3, Zn4 and Zn5, a coarser mesh of k-points may change the gradient by up to a quarter, or by 0.04 × 10²¹ V/m² where it is small."]}, "run_times": {"this_property": ["r²SCAN single point with electric field gradients (10 atoms, 1,800 k-points): 1.9 min on 4 vCPUs (Intel Xeon).", "r²SCAN single point with electric field gradients on a coarser k-mesh as a check (10 atoms, 784 k-points): 39 s on 4 vCPUs (Intel Xeon).", "r²SCAN single point (10 atoms, 384 k-points): 30 s on 4 vCPUs (AMD EPYC).", "Together these used 12 vCPU-minutes."]}}